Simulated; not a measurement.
{"formula": "MnFe(PO4)2", "space_group": "Pmc2_1", "property": "dielectric response", "method": {"name": "r²SCAN+U (U = 1.7 eV on Mn and 2.5 eV on Fe) finite displacements for the vibrations and the Born charges, by forces and Berry phases, and HSE06 perturbation theory for the electronic permittivity, at 0 K, in its magnetic order", "program": "dft", "known_error": "In our tests of this method on magnetic insulators in which HSE06 gave a value, most of them with a U, the electronic permittivity was typically 5% from the measured one (12 crystals, whose mean errors reached 10%), and the static one typically 7% (15, many measured at room temperature, whose mean errors reached 21%)."}, "notes": ["Perturbation theory here doesn't take r²SCAN with spin, so the electronic permittivity is HSE06's, on the same structure.", "The indices and the reflectance, at normal incidence, hold well below the gap and above the vibrations, and the polarisability is by Clausius and Mossotti's relation. A single permittivity is a mean over directions, and the single index and the reflectance follow from the mean electronic permittivity. The principal indices are listed lowest first, and the birefringence is their spread.", "Tensors have x along a and y in the plane of a and b, and a Born tensor is that of the atom at its site's listed position, with a row for each direction of the field. An element's sites are numbered in the structure's order.", "The listed frequencies are harmonic, at Γ and transverse, with each degenerate set given once. Stability away from Γ wasn't calculated.", "The static permittivity is for a cell that keeps its shape, so it leaves out any part from a piezoelectric strain.", "The remaining notes are on the crystal's structure and ground state.", "In our tests on oxides, the gap in r²SCAN with a U missed measured ones by 0.5 eV on average, and was about as often too wide as too narrow.", "r²SCAN+U can choose the wrong magnetic order, or give one to a crystal that really has none."], "caution": "Some of these results are doubtful; see the notes after them.", "structure": {"cell": {"a": 5.86, "b": 4.799, "c": 9.739}, "sites": [["Mn", "2a", 0, 0.1716, 0], ["Fe", "2b", 0.5, 0.3088, 0.4406], ["P", "2a", 0, 0.3513, 0.3136], ["P", "2b", 0.5, 0.1411, 0.1249], ["O", "2a", 0, 0.0355, 0.3385], ["O", "2a", 0, 0.3977, 0.1583], ["O", "2b", 0.5, 0.0803, 0.2772], ["O", "2b", 0.5, 0.4512, 0.0986], ["O", "4c", 0.206, 0.4964, 0.3835], ["O", "4c", 0.2971, -0.0087, 0.0508]], "relaxed_in": "r²SCAN+U (U = 1.7 eV on Mn and 2.5 eV on Fe)", "starting_structure": "a calculated one from the Materials Project"}, "values": {"static_permittivity": 9.81, "electronic_permittivity": 3.59, "ionic_permittivity": 6.22, "refractive_index": 1.89, "principal_refractive_indices": [1.836, 1.906, 1.941], "birefringence": 0.104, "reflectance_below_the_gap": 0.096, "electronic_polarisability_Å3_per_formula_unit": 15.1, "static_permittivity_tensor": [[12.8, 0, 0], [0, 8.28, 0], [0, 0, 8.36]], "electronic_permittivity_tensor": [[3.63, 0, 0], [0, 3.37, 0], [0, 0, 3.77]], "born_charges_e": [{"site": "Mn", "mean": 3.61, "tensor": [[3.88, 0, 0], [0, 3.16, 0.09], [0, 0.67, 3.8]]}, {"site": "Fe", "mean": 3.74, "tensor": [[3.97, 0, 0], [0, 3.51, 0.26], [0, 0.53, 3.74]]}, {"site": "P1", "mean": 4.23, "tensor": [[4.22, 0, 0], [0, 3.69, 0.7], [0, -1.24, 4.77]]}, {"site": "P2", "mean": 4.06, "tensor": [[3.63, 0, 0], [0, 3.84, 0.44], [0, -0.6, 4.72]]}, {"site": "O1", "mean": -1.78, "tensor": [[-1.0, 0, 0], [0, -2.42, 0.66], [0, 1.57, -1.91]]}, {"site": "O2", "mean": -2.05, "tensor": [[-1.06, 0, 0], [0, -1.18, -0.55], [0, -0.17, -3.91]]}, {"site": "O3", "mean": -1.96, "tensor": [[-1.1, 0, 0], [0, -1.2, -0.27], [0, -0.27, -3.57]]}, {"site": "O4", "mean": -1.89, "tensor": [[-1.07, 0, 0], [0, -2.76, 0.99], [0, 1.14, -1.84]]}, {"site": "O5", "mean": -1.95, "tensor": [[-2.75, -0.04, -0.7], [0.02, -1.63, -0.53], [-0.33, -0.3, -1.49]]}, {"site": "O6", "mean": -2.03, "tensor": [[-2.99, 0.3, -0.5], [0.07, -1.69, -0.47], [-0.31, -0.32, -1.41]]}], "infrared_active_frequencies_cm-1": [74, 121, 146, 159, 172, 177, 186, 198, 223, 224, 228, 240, 241, 243, 247, 296, 301, 308, 308, 320, 335, 349, 369, 380, 382, 416, 418, 497, 499, 501, 521, 528, 546, 572, 580, 590, 597, 639, 650, 672, 679, 896, 958, 965, 966, 972, 983, 990, 1026, 1053, 1063, 1090, 1102, 1105, 1209], "permittivity_that_each_adds": [0.0, 0.62, 0.19, 0.0, 0.1, 0.28, 0.0, 0.02, 0.13, 0.21, 1.08, 0.29, 0.2, 0.0, 0.0, 0.02, 0.01, 0.3, 0.0, 0.0, 0.0, 0.37, 0.45, 0.07, 0.0, 0.19, 0.1, 0.02, 0.0, 0.17, 0.09, 0.1, 0.01, 0.04, 0.0, 0.0, 0.01, 0.08, 0.01, 0.07, 0.0, 0.28, 0.04, 0.07, 0.0, 0.0, 0.0, 0.14, 0.13, 0.02, 0.05, 0.18, 0.01, 0.03, 0.0], "other_optical_frequencies_cm-1": [87, 119, 155, 193, 233, 250, 299, 309, 400, 409, 496, 551, 899, 960], "highest_polar_longitudinal_frequency_cm-1": 1227}, "ground_state": {"method": "r²SCAN+U", "program": "dft", "energy_above_hull_meV_per_atom": 11, "magnetic_order": "antiferromagnetic"}, "notes_on_the_results": {"notes": ["Of the 6.22 that the ions add to the mean permittivity, 1.08 comes from the vibration at 228 cm⁻¹ (kinetic energy 52% O and 35% Mn) and 0.62 from that at 121 cm⁻¹ (70% O, 14% Fe and 13% P). The polar vibrations' mean frequency, weighted by what each adds and taken over inverse squares, is 232 cm⁻¹.", "The lowest optical vibration's kinetic energy is 43% O, 20% Fe, 18% P and 18% Mn, and the highest one's 60% O and 40% P.", "Where the gap without exact exchange is narrow or closed, as it is here, HSE06's electronic permittivity can be far off.", "For comparison, the crystal was relaxed again and calculated wholly in PBEsol, with a U of 3.5 eV on Fe and 3.9 eV on Mn. Its volume there is 1.1% larger. Its gap on the k-mesh is then 1.21 eV. That gives a mean electronic permittivity of 4.62 and a static one of 11.4, with the lowest vibration at 70 cm⁻¹. That relaxation, and any run in PBEsol with phonons or Berry phases, count in this record's times, but not in its values."]}, "run_times": {"this_property": ["r²SCAN+U finite-difference Γ-point phonons with their ground state (24 atoms, 80 k-points, spin-polarised): 29 min on 16 vCPUs (Intel Xeon).", "r²SCAN+U single point with Berry-phase polarisation, 45 runs (24 atoms, 224 k-points, spin-polarised): 44 s to 4.8 min each on 16 vCPUs (Intel Xeon), summing to 64 min.", "HSE06 single point (24 atoms, 36 k-points, spin-polarised): 6.5 min on 16 vCPUs (Intel Xeon).", "HSE06 DFPT permittivity and Born charges with their ground state (24 atoms, 36 k-points, further k-points of its own for the field's response, spin-polarised): 21 min on 32 vCPUs (Intel Xeon).", "PBEsol+U single point, 4 runs (24 atoms, spin-polarised): from 15 s (16 k-points, light settings) to 33 s (36 k-points) on 4 vCPUs (Intel Xeon), summing to 93 s.", "PBEsol+U single point (24 atoms, 144 k-points, spin-polarised): 41 s on 16 vCPUs (Intel Xeon).", "PBEsol+U search for the lowest filling of the orbitals, 2 runs (24 atoms, 12 k-points, spin-polarised, light settings): 22 to 23 s each on 4 vCPUs (Intel Xeon).", "PBEsol+U relaxation (24 atoms, 36 k-points, spin-polarised, 6 steps): 28 s on 16 vCPUs (Intel Xeon).", "PBEsol+U single point with band energies, 2 runs (24 atoms, 144 k-points, spin-polarised): 67 s (bands at 94 k-points) and 1.8 min (bands at 32 k-points) on 16 vCPUs (Intel Xeon).", "PBEsol+U DFPT Γ-point phonons, permittivity and Born charges with their ground state (24 atoms, 80 k-points, further k-points of its own for the field's response, spin-polarised): 7.8 min on 16 vCPUs (Intel Xeon).", "Together these used 41 vCPU-hours."]}}